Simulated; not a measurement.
{"formula": "Fe3(PO4)2(OH)3", "space_group": "Pbcn", "property": "magnetic ground state among collinear orders", "method": {"name": "r²SCAN+U (U = 2.5 eV on Fe)", "program": "dft", "known_error": "On oxides and halides with a U in our tests, it told rightly whether a magnet has a net moment or is an antiferromagnet in 158 of 184, missed measured ordered moments by 0.3 μB on average, and gave an order to 10 of 11 that really have none. Its competing phases and elements may have used any of our builds. Put on one zero, their energies agreed within 0.13 meV per atom in nine of ten, but about one magnetic run in fifty ended in another state."}, "notes": ["The moments are spins alone, and a site's is that within a sphere whose radius is about 0.4 of its atom's shortest bond.", "A label such as Fe1 counts that element's sites, in the structure's order.", "In our tests on oxides, the gap in r²SCAN with a U missed measured ones by 0.5 eV on average, and was about as often too wide as too narrow."], "caution": "Some of these results are doubtful; see the notes after them.", "structure": {"cell": {"a": 8.056, "b": 9.541, "c": 9.746}, "sites": [["Fe", "4a", 0, 0, 0], ["Fe", "8d", 0.1374, 0.4511, 0.1134], ["H", "4c", 0, 0.6521, 0.25], ["H", "8d", 0.1541, 0.1273, 0.1898], ["P", "8d", 0.2139, 0.2905, 0.395], ["O", "4c", 0, 0.5506, 0.25], ["O", "8d", 0.0864, 0.3874, 0.4706], ["O", "8d", 0.1097, 0.1586, 0.9121], ["O", "8d", 0.1508, 0.03, 0.1557], ["O", "8d", 0.1682, 0.2888, 0.2411], ["O", "8d", 0.2015, 0.1402, 0.4547]], "relaxed_in": "r²SCAN+U (U = 2.5 eV on Fe)", "starting_structure": "a calculated one from the Materials Project"}, "values": {"magnetic_order": "antiferromagnetic", "kind_of_order_is_decided_in_this_method": true, "net_moment_μB_per_formula_unit": 0.0, "site_moments_μB": {"Fe1": [4.01, -4.01], "Fe2": [3.95, -3.95], "O3": [0.07, -0.07], "O5": [0.07, -0.07]}, "list_of_orders": [{"order": "the ground state's order (spins opposed in all of the Fe1–Fe2 pairs at 3.15 Å, all of the Fe2–Fe2 pairs at 3.26 Å and half of the Fe1–Fe2 pairs at 4.57 Å)", "energy_meV_per_magnetic_atom": -51}, {"order": "spins opposed in all of the Fe1–Fe2 pairs at 3.15 Å, none of the Fe2–Fe2 pairs at 3.26 Å and none of the Fe1–Fe2 pairs at 4.57 Å", "energy_meV_per_magnetic_atom": -51}, {"order": "spins opposed in all of the Fe1–Fe2 pairs at 3.15 Å, none of the Fe2–Fe2 pairs at 3.26 Å and all of the Fe1–Fe2 pairs at 4.57 Å", "energy_meV_per_magnetic_atom": -50}, {"order": "parallel spins", "energy_meV_per_magnetic_atom": 0}]}, "ground_state": {"method": "r²SCAN+U", "program": "dft", "energy_above_hull_meV_per_atom": 28}, "notes_on_the_results": {"notes": ["By their coarse meshes of k-points, the list's energies can be several meV off.", "Spins are opposed in all of the Fe1–Fe2 pairs at 3.16 Å and in all of the Fe2–Fe2 pairs at 3.26 Å.", "This is the lowest state found from 58 collinear starts. The list's distances and energies, per Fe, are from rougher runs with fewer k-points, on the structure relaxed from parallel spins. With the two compared states relaxed and with the full k-points, this state lies 54 meV per Fe below parallel spins. The list leaves out further states, from −44 up."]}}